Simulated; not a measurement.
{"formula": "FeRuRh3", "space_group": "P2_1/m", "property": "magnetic ground state among collinear orders", "method": {"name": "r²SCAN", "program": "dft", "known_error": "On metals of V to Ni other than oxides and halides in our tests, it told rightly whether a magnet has a net moment or is an antiferromagnet in 82 of 96, made strong magnets' net moments 14% too large on average, and gave moments to 13 of 22 that have no magnetic order. Its competing phases and elements may have used any of our builds. Put on one zero, their energies agreed within 0.13 meV per atom in nine of ten, but about one magnetic run in fifty ended in another state."}, "notes": ["The moments are spins alone, and a site's is that within a sphere whose radius is about 0.4 of its atom's shortest bond.", "A label such as Rh1 counts that element's sites, in the structure's order.", "r²SCAN puts the magnetic metals Cr, Fe and Co too low in energy beside many of their compounds, so one that has been made can seem unstable, most of all where that element is among its competing phases.", "Plain r²SCAN's moments in the antiferromagnetic metals that we tested were about right where the measured ones are large, but 1 to 2 μB too high where those are about 2 μB or less. Plain r²SCAN also gives moments, small or large, to many metals that have no magnetic order."], "caution": "Some of these results are doubtful; see the notes after them.", "structure": {"cell": {"a": 5.944, "b": 3.777, "c": 5.994, "beta": 90.03}, "sites": [["Fe", "2e", 0.2517, 0.25, 0.2503], ["Ru", "2e", 0.8582, 0.25, 0.0524], ["Rh", "2e", 0.048, 0.25, 0.6536], ["Rh", "2e", 0.4529, 0.25, 0.8537], ["Rh", "2e", 0.6482, 0.25, 0.4474]], "relaxed_in": "r²SCAN", "starting_structure": "a calculated one from the Alexandria database"}, "values": {"magnetic_order": "antiferromagnetic", "kind_of_order_is_decided_in_this_method": true, "net_moment_μB_per_formula_unit": 0.0, "site_moments_μB": {"Fe": [3.24, -3.24], "Ru": [0.2, -0.2], "Rh1": [0.2, -0.2], "Rh2": [0.17, -0.17]}, "list_of_orders": [{"order": "the ground state's order (spins opposed in none of the Fe–Fe pairs at 3.77 Å, all at 4.60 Å, none at 4.63 Å, all at 4.66 Å and all at 5.95 Å)", "energy_meV_per_magnetic_atom": -53}, {"order": "spins opposed in none of the Fe–Fe pairs at 3.77 Å, none at 4.60 Å, half at 4.63 Å, all at 4.66 Å and all at 5.95 Å", "energy_meV_per_magnetic_atom": -47}, {"order": "spins opposed in none of the Fe–Fe pairs at 3.77 Å, none at 4.60 Å, half at 4.63 Å, all at 4.66 Å and none at 5.95 Å", "energy_meV_per_magnetic_atom": -41}, {"order": "spins opposed in all of the Fe–Fe pairs at 3.77 Å, half at 4.60 Å, half at 4.63 Å, half at 4.66 Å and none at 5.95 Å", "energy_meV_per_magnetic_atom": -19.5}, {"order": "parallel spins", "energy_meV_per_magnetic_atom": 0}]}, "ground_state": {"method": "r²SCAN", "program": "dft", "energy_above_hull_meV_per_atom": 77}, "notes_on_the_results": {"notes": ["By their coarse meshes of k-points, the list's energies can be several meV off.", "Spins are parallel out to 3.78 Å, and opposed in half of the Fe–Fe pairs at 4.61 Å and in half at 4.64 Å. The spins form alternating (101) layers, 4.2 Å apart.", "This is the lowest state found from 13 collinear starts. The list's distances and energies, per Fe, are from rougher runs with fewer k-points, on the structure relaxed from parallel spins. With the two compared states relaxed and with the full k-points, this state lies 51 meV per Fe below parallel spins. The list leaves out further states, from −15.5 up."]}}